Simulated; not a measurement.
{"formula": "Pb2O3", "space_group": "P2_1/c", "property": "point defect", "of": {"defect": "Cl on O's site", "site": ["O", "4e", 0.3677, 0.1272, 0.7621]}, "method": {"name": "HSE06 supercell at one k-point, with the atoms held where r²SCAN left them after a search in PBEsol, and corrected for its size", "program": "VASP 6.6.1, with our DFT code for the band gap and the permittivities, and pydefect 0.10.1 for the correction", "known_error": "Twenty donors' levels were 0.13 eV from measured ones on average, but the eight deeper than 0.1 eV were 0.3 off and the worst 1.2."}, "notes": ["Only the nearest neighbours are listed, so longer bonds may be left out.", "The remaining notes are on the crystal's structure and ground state.", "The gap in r²SCAN is typically 20 to 30% too narrow, by our tests."], "caution": "Some of these results are doubtful; see the notes after them.", "structure": {"cell": {"a": 7.601, "b": 5.673, "c": 7.879, "beta": 113.02}, "sites": [["Pb", "4e", 0.0871, 0.2457, 0.1165], ["Pb", "4e", 0.3876, 0.7423, 0.8499], ["O", "4e", 0.0629, 0.0697, 0.3584], ["O", "4e", 0.1907, 0.5899, 0.551], ["O", "4e", 0.3677, 0.1272, 0.7621]], "relaxed_in": "r²SCAN", "starting_structure": "a calculated one from the Materials Project"}, "values": {"host_band_gap_eV": 2.0, "stable_charges": null, "transition_levels": [{"charges": "+1/-1", "above_valence_band_eV": null, "below_conduction_band_eV": null}]}, "ground_state": {"method": "r²SCAN", "program": "our DFT code", "energy_above_hull_meV_per_atom": 9, "magnetic_order": "none"}, "notes_on_the_results": {"notes": ["Charges from +1 to −1 were calculated, in a supercell of 60 atoms whose images lie 9.5 Å apart. There, at one mean-value k-point, away from Γ, VASP relaxed eleven defect structures with PBEsol, and then, with r²SCAN, the best at each charge that the defect held. A relaxation stops, often at its first step in the second functional, once it is predicted to gain under 4 meV more in the first or 8 meV in the second, and that gain is counted. One that runs out of steps may have up to 50 meV left. The size correction (after Kumagai and Oba) uses a static permittivity of 21 to 34 by axis. Of three sites it is on the one that is lowest at a charge of +1, by 0.33 and 0.84 eV in PBEsol. Its other charges were started only there, and on another site its levels may differ.", "VASP then ran HSE06 on four of the defect's structures and on the perfect cell, with the atoms held. Those are the states that were stable in r²SCAN or might become so, and the hybrid hasn't tested any other charge. The valence-band top is the perfect cell's highest level, moved by r²SCAN's step from its k-point to the true top, and the gap of 2.0 eV is HSE06's by our DFT code. These values leave out spin–orbit coupling, which narrows the ground state's gap by 0.02 eV.", "As the Fermi level rises through the gap, the defect's charge seems to go from +1 to −1. (+1/−1) isn't settled: at a charge of 0, the study in r²SCAN, with self-interaction taken out, traps its electron, and the hybrid binds it less than that study does, and by under 0.6 eV if at all, on a structure from that study. Whatever that state's energy, the charges +1 and −1 cross 1.75 eV above the valence-band top and 0.24 eV below the conduction-band bottom, so the donor level is at least that deep. The charge of −1 may not be stable at all, since the state at a charge of 0 may lie lower.", "Counting from the valence-band top, the study from r²SCAN's energies, in the same gap, has (+1/0) at 1.65 eV; (0/−1) unsettled at 1.79 eV. That study's energy at a charge of 0 isn't plain r²SCAN's, whose self-interaction tends to spread a carrier. The trapped electron's energy is taken from its orbital, as calculated in the same structure without that carrier. Not all of that study's levels are settled.", "At a charge of +1, it has 4 Pb at 2.56 to 3.01 Å and 1 O at 3.05 Å, where O had 4 Pb at 2.11 to 2.98 Å and 1 O at 3.10 Å. At a charge of −1, it has 4 Pb at 2.65 to 2.95 Å and 1 O at 2.93 Å, where O had 4 Pb at 2.11 to 2.98 Å and 1 O at 3.10 Å, and lies 0.3 Å off the site.", "With self-interaction taken out, the study in r²SCAN traps an electron 0.34 eV from the conduction-band bottom, at a charge of 0. Methods can differ by half an eV or more on such a carrier, even on one structure.", "These further numbers aren't settled. A state at a charge of 0 isn't counted, since a carrier is bound less than in r²SCAN with its self-interaction taken out. If it is counted, then by HSE06's own states, at +1, 0 and −1, the metastable (+1/0) lies 0.07 eV below the conduction-band bottom.", "The remaining notes are on the crystal's structure and ground state.", "Learned potentials relaxed some other structures of this formula and put them higher, and DFT didn't calculate them, so one may still be lower."]}, "run_times": {"this_property": ["Our DFT code, r²SCAN single point (20 atoms, 36 k-points): 13 s on 4 vCPUs (AMD EPYC).", "Our DFT code, HSE06 single point with band energies (20 atoms, 75 k-points, bands at 2 k-points): 4.9 min on 16 vCPUs (AMD EPYC).", "Our DFT code, r²SCAN single point with band energies (20 atoms, 75 k-points, bands at 4 k-points): 28 s on 4 vCPUs (AMD EPYC).", "Our DFT code, r²SCAN DFPT Γ-point phonons, permittivity and Born charges with their ground state (20 atoms, 60 k-points, further k-points of its own for the field's response): 88 s on 16 vCPUs (AMD EPYC).", "pydefect, finite-size charge corrections, 21 runs: 2 to 5 s each on 4 vCPUs, summing to 67 s.", "Its runs, timed or not, include those on the perfect crystal, and the semilocal search for the defect's structures."]}}